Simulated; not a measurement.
{"formula": "Cs2Na2NpS4", "space_group": "C2/m", "property": "refractive index and optical absorption", "method": {"name": "r²SCAN+rVV10 by independent particles, moved to HSE06's gap, without excitons, local fields, phonons or spin–orbit coupling", "program": "dft", "known_error": "We have no test on magnets, and in our tests on 54 other crystals with direct gaps over 1.2 eV, it missed the refractive index measured below the gap by 3% on average."}, "notes": ["In a magnet one shift for all transitions is crude, and those within an ion's own shell, which colour many such crystals, are missing. With Np, spin–orbit coupling could lower the edge by anything from almost nothing to about 1.2 eV, and no value from this spectrum is corrected for that. If p, d or f levels of Np form a band edge, spin–orbit coupling mixes them, which can brighten a weak or forbidden transition, though not one that parity forbids, and can shrink the spread between polarisations. r²SCAN+rVV10 misplaces the f levels of Np, so the transitions from or to them are unreliable.", "Spin–orbit coupling, which is left out, splits a partly filled f shell, and may change the gap and this spectrum markedly.", "The onsets share the error of HSE06's gap. We have no test on such magnets, and in our tests on four magnetic dioxides of actinides HSE06 missed the measured gap by 0.3 eV on average.", "The remaining notes are on the crystal's structure and ground state.", "A partly filled 5f shell has several states in r²SCAN, and a calculation can end in one that is up to 0.1 eV per atom above the lowest, with another gap and another ranking of the magnetic orders.", "The ground state's moments on neptunium are the spins alone, without the orbital moments that spin–orbit coupling brings. The real moments on neptunium, and their order, may be quite different, or they may vanish.", "r²SCAN puts the filled 5f levels of neptunium too high and the empty ones too low, so the real gap may be much wider than r²SCAN's.", "With spin–orbit coupling a gap in r²SCAN+rVV10 is usually too narrow, so it needn't be nearer the real one than the gap without.", "r²SCAN+rVV10 can choose the wrong magnetic order, or give one to a crystal that really has none."], "values": {"refractive_index_at_long_wavelengths": 2.05, "electronic_permittivity": 4.19, "refractive_index_at_589_nm": 2.14, "refractive_index_at_589_nm_by_polarisation": {"at 10° from c": 2.06, "nearly perpendicular to the ac plane": 2.17, "at 31° from a": 2.18}, "birefringence_at_long_wavelengths": 0.092, "birefringence_at_589_nm": 0.119, "abbe_number": 14, "onset_of_direct_absorption_at_1_per_μm_eV": 3.19, "onset_above_band_gap_eV": 0.52, "onset_of_direct_absorption_at_10_per_μm_eV": 3.37, "direct_absorption_at_589_nm_per_μm": 0, "efficiency_of_an_ideal_solar_cell_0.5_μm_thick_by_direct_absorption_percent": 4.1}, "structure": {"cell": {"a": 15.907, "b": 4.275, "c": 8.007, "beta": 110.09}, "sites": [["Cs", "4i", 0.1368, 0, 0.5582], ["Na", "4i", 0.3205, 0, 0.0297], ["Np", "2a", 0, 0, 0], ["S", "4i", 0.1805, 0, 0.1627], ["S", "4i", 0.4927, 0, 0.2195]], "relaxed_in": "r²SCAN+rVV10", "starting_structure": "a calculated one from the Alexandria database"}, "ground_state": {"method": "r²SCAN+rVV10", "program": "dft", "energy_above_hull_meV_per_atom": 44, "magnetic_order": "antiferromagnetic"}, "notes_on_the_results": {"notes": ["Every transition is moved up by 1.30 eV, which makes the least direct gap 2.78 eV, as in HSE06. The band gap in HSE06 is 2.67 eV, and without phonons nothing is absorbed between the two.", "The transition across r²SCAN+rVV10's least direct gap is forbidden or nearly so: its Kane energy 2|p|²/m is under 0.01 eV. The first transition at that point whose mean Kane energy is 1 eV or more lies 2.88 eV higher.", "Direct absorption that is under 1 per μm, but can still matter in a thick piece, begins at the least direct gap of 2.78 eV.", "Some polarisation reaches 1 per μm at 2.93 eV, and at 3.33 eV all of them do, a spread of 0.40 eV. The first polarisation lies at 11° from a and the last along b, 82° apart. In between, the strongest absorption falls back to 0.73 per μm, at 3.10 eV.", "Up to 10 eV, the mean ε₂, smoothed by 0.1 eV, has peaks of 1.3 at 3.4 eV, 3.9 at 5.4 eV, 4.8 at 6.6 eV and 5.4 at 7.6 eV.", "Sunlight (AM1.5G) offers 4.3 mA/cm² above the band gap of 2.67 eV, of which a film 500 nm thick on a mirror, with no reflection at its front, absorbs 1.9 by direct transitions. With only the radiative loss of a perfect absorber with that gap, a film's efficiency would be 4.1%."]}, "run_times": {"this_property": ["HSE06 single point with band energies, 2 runs (18 atoms, 18 k-points, bands at 7 k-points, spin-polarised): 7.9 to 12 min each on 32 vCPUs (Intel Xeon).", "PBEsol+U single point, 2 runs (18 atoms, 8 k-points, spin-polarised): 43 s to 4.8 min each on 4 vCPUs (Intel Xeon).", "PBEsol+U search for the lowest filling of the orbitals (18 atoms, 8 k-points, spin-polarised, light settings): 9.3 min on 4 vCPUs (Intel Xeon).", "r²SCAN+rVV10 single point with independent-particle optics, 2 runs (18 atoms, 80 k-points, spin-polarised): 8.8 min (1 k-point for the optics, 53 empty bands) and 48 min (115 empty bands, k·p interpolation between the k-points) on 16 vCPUs (Intel Xeon).", "Together these used 27 vCPU-hours."]}}